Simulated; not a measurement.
{"formula": "WMoMn2P4", "space_group": "P-6m2", "property": "Bader charges", "method": {"name": "r²SCAN, with Bader's analysis of the density", "program": "our DFT code", "known_error": "In our tests on over 100 crystals, our DFT code's and VASP's mean charges of an element differed by 0.01 e in the median, and by about 0.3 e at most, in perchlorates, where our DFT code's match a calculation with all the electrons."}, "notes": ["Sites are numbered by element in the order of the structure's list, and are given only where an element's atoms differ by 0.05 e or more.", "A Bader charge is not an oxidation state: in a salt it's usually smaller, and in an alloy it also counts how the atoms share the space.", "Our own script averages the atoms' charges, and gives any maximum of the density on a bond between two like atoms of a non-metal or metalloid to those atoms.", "Electrons between the atoms, as in an electride, count as an atom's unless the density has a maximum there.", "The values leave out spin–orbit coupling.", "The remaining notes are on the crystal's structure and ground state.", "r²SCAN can give a metal moments that are too large, or that the real one lacks, and can choose the wrong order."], "structure": {"cell": {"a": 3.259, "c": 12.133}, "sites": [["W", "1a", 0, 0, 0], ["Mo", "1b", 0, 0, 0.5], ["Mn", "2g", 0, 0, 0.2507], ["P", "2h", "1/3", "2/3", 0.1304], ["P", "2i", "2/3", "1/3", 0.3697]], "relaxed_in": "r²SCAN", "starting_structure": "a calculated one from the Open Quantum Materials Database"}, "values": {"mean_charges_e": {"W": 0.99, "Mo": 0.86, "Mn": 0.84, "P": -0.88}, "charges_of_unlike_sites_e": {"P1": -0.91, "P2": -0.85}, "mean_basin_volumes_Å3": {"W": 14.0, "Mo": 13.6, "Mn": 9.7, "P": 16.1}}, "ground_state": {"method": "r²SCAN", "program": "our DFT code", "energy_above_hull_meV_per_atom": 1, "magnetic_order": "antiferromagnetic"}, "run_times": {"this_property": ["Our DFT code, r²SCAN single point with Bader charges (8 atoms, 900 k-points, spin-polarised): 34 s on 16 vCPUs (AMD EPYC)."]}}